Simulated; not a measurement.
{"material": "Os(0001) on O-ended PdCoO₂(0001) (delafossite structure)", "family": "metal films on metallic oxides", "design": {"metal": "Os(0001)", "substrate": "PdCoO2(0001):O"}, "interface": "Os(0001) on O-ended PdCoO₂(0001) (delafossite structure)", "metal_structure": "hcp", "model": "A clean film on a clean face, at 0 K. It is strained to a common cell with at least six of its atoms to a layer, and never to a smaller one or a multiple of that, even where the two lattices match, so it usually meets the face at many different sites. The work of adhesion is the work to part them, or twice the metal's surface energy if that is less. The contact angle follows from it by the Young–Dupré equation.", "method": "r²SCAN+rVV10 with PAW at 450 eV, in the DFT code. The learned potential PET-MAD searched for the face's reconstruction and the film's placing, and DFT relaxed the lowest that it found, with the ceramic's lower half held and the film's outer layers rigid. There is no dipole correction. Each material's crystal and surface energy, and an insulator's band edges, were calculated once beforehand, and aren't among this design's timed runs.", "check_against_measurements": {"summary": "No measurement of wetting was found for these crystals, so the values are unchecked. On insulating oxides and halides, the same method's changes were 0.73 J/m² off, against 0.84 for predicting none.", "properties": {}}, "warnings": ["This face's ending names its highest atoms, or an ionic crystal's highest cation, which needn't make up its whole outer plane."], "caution": "Some of these results are doubtful; see the notes after them.", "work_of_adhesion_J_per_m2": 3.6, "work_to_part_J_per_m2": 3.6, "work_to_part_before_sides_relax_J_per_m2": 4.31, "work_to_part_by_PET_MAD_J_per_m2": 2.5, "given_back_as_sides_relax_J_per_m2": {"film": 0.26, "ceramic": 0.45}, "contact_angle_degrees": 91, "metal_surface_energy_J_per_m2": 3.64, "ceramic_surface_energy_mean_of_both_faces_J_per_m2": 2.5, "first_layer_above_highest_ceramic_atom_angstrom": 2.02, "first_layer_to_nearest_ceramic_atom": {"Os–Pd": {"least_angstrom": 6.03, "mean_angstrom": 6.08, "film_atoms": 7, "film_atoms_near_the_least": 7, "near_means_within_angstrom": 0.35}, "Os–O": {"least_angstrom": 2.04, "mean_angstrom": 2.14, "film_atoms": 7, "film_atoms_near_the_least": 7, "near_means_within_angstrom": 0.35}, "Os–Co": {"least_angstrom": 3.12, "mean_angstrom": 3.23, "film_atoms": 7, "film_atoms_near_the_least": 7, "near_means_within_angstrom": 0.35}}, "in_the_top_angstrom_of_a_cell_of_the_bare_face": "1 O and 1 Co", "area_angstrom2": 48.0, "film_principal_strains": [0.0305, 0.0305], "angle_as_laid_between_film_shortest_in_plane_bond_and_face_shortest_repeat_degrees": 21.8, "k_mesh": [4, 4, 1], "crystals": ["PdCoO₂ is indexed in R-3m, with a = 2.814 Å, c = 17.721 Å, as DFT relaxed it. It started from the Materials Project's entry mp-18919, which PET-MAD relaxed first."], "structure_relaxed_by_PET_MAD": {"cell_angstrom": [[-7.034, 2.437, 0.0], [1.407, -7.31, 0.0], [0.0, 0.0, 29.308]], "elements": ["Pd", "Pd", "Pd", "Pd", "Pd", "Pd", "Pd", "O", "O", "O", "O", "O", "O", "O", "Co", "Co", "Co", "Co", "Co", "Co", "Co", "O", "O", "O", "O", "O", "O", "O", "Pd", "Pd", "Pd", "Pd", "Pd", "Pd", "Pd", "O", "O", "O", "O", "O", "O", "O", "Co", "Co", "Co", "Co", "Co", "Co", "Co", "O", "O", "O", "O", "O", "O", "O", "Os", "Os", "Os", "Os", "Os", "Os", "Os", "Os", "Os", "Os", "Os", "Os", "Os", "Os", "Os", "Os", "Os", "Os", "Os", "Os", "Os", "Os", "Os", "Os", "Os", "Os", "Os", "Os"], "positions_angstrom": [[-1.404, -4.057, 5.5], [-2.811, -1.62, 5.5], [-4.218, 0.816, 5.5], [-5.625, -1.62, 5.5], [0.003, -1.62, 5.5], [0.003, -6.494, 5.5], [-4.218, -4.057, 5.5], [-1.406, -4.061, 7.548], [-2.813, -1.624, 7.548], [-4.22, 0.813, 7.548], [-5.627, -1.624, 7.548], [0.0, -1.624, 7.548], [0.0, -6.498, 7.548], [-4.22, -4.061, 7.548], [-2.813, -4.873, 8.507], [-4.22, -2.436, 8.507], [-5.627, 0.0, 8.507], [0.0, -4.873, 8.507], [-1.406, -2.436, 8.507], [-2.813, 0.0, 8.507], [-5.627, -4.873, 8.507], [-2.814, -3.249, 9.472], [-4.221, -0.812, 9.472], [-5.627, 1.624, 9.472], [-0.0, -3.249, 9.472], [-1.407, -0.812, 9.472], [-1.407, -5.686, 9.472], [-5.627, -3.249, 9.472], [-2.818, -3.26, 11.462], [-4.23, -0.815, 11.462], [-5.632, 1.619, 11.475], [-0.017, -3.249, 11.464], [-1.406, -0.815, 11.462], [-1.409, -5.706, 11.464], [-5.62, -3.246, 11.464], [-2.822, -3.268, 13.459], [-4.238, -0.818, 13.459], [-5.636, 1.615, 13.497], [-0.046, -3.242, 13.466], [-1.408, -0.817, 13.459], [-1.41, -5.735, 13.466], [-5.604, -3.235, 13.466], [-1.427, -4.104, 14.41], [-2.824, -1.635, 14.401], [-4.227, 0.774, 14.442], [-5.66, -1.609, 14.41], [-0.035, -1.623, 14.442], [0.024, -6.502, 14.41], [-4.206, -4.056, 14.443], [-2.788, -4.974, 15.437], [-4.252, -2.322, 15.439], [-5.732, 0.007, 15.437], [-0.009, -4.882, 15.407], [-1.512, -2.526, 15.437], [-2.707, -0.052, 15.438], [-5.575, -4.807, 15.438], [-7.043, -2.442, 17.437], [-7.672, -5.124, 17.437], [-5.052, -4.323, 17.419], [-7.649, -7.869, 17.438], [-5.005, -7.085, 17.42], [-9.672, -3.225, 17.422], [-3.003, -8.953, 17.438], [-8.071, -3.688, 19.507], [-8.453, -6.503, 19.506], [-5.881, -5.487, 19.486], [-10.268, -1.928, 19.488], [-6.207, -8.241, 19.506], [-3.584, -7.219, 19.486], [-5.454, -2.704, 19.507], [-7.047, -2.442, 21.653], [-7.449, -5.227, 21.653], [-4.836, -4.183, 21.653], [-7.851, -8.012, 21.653], [-5.238, -6.968, 21.653], [-9.66, -3.487, 21.653], [-3.028, -8.708, 21.653], [-8.052, -3.719, 23.808], [-8.454, -6.504, 23.808], [-5.841, -5.46, 23.808], [-10.263, -1.978, 23.808], [-6.243, -8.244, 23.808], [-3.63, -7.2, 23.808], [-5.439, -2.675, 23.808]]}, "structure_relaxed_by_DFT": {"cell_angstrom": [[-7.034, 2.437, 0.0], [1.407, -7.31, 0.0], [0.0, 0.0, 29.308]], "elements": ["Pd", "Pd", "Pd", "Pd", "Pd", "Pd", "Pd", "O", "O", "O", "O", "O", "O", "O", "Co", "Co", "Co", "Co", "Co", "Co", "Co", "O", "O", "O", "O", "O", "O", "O", "Pd", "Pd", "Pd", "Pd", "Pd", "Pd", "Pd", "O", "O", "O", "O", "O", "O", "O", "Co", "Co", "Co", "Co", "Co", "Co", "Co", "O", "O", "O", "O", "O", "O", "O", "Os", "Os", "Os", "Os", "Os", "Os", "Os", "Os", "Os", "Os", "Os", "Os", "Os", "Os", "Os", "Os", "Os", "Os", "Os", "Os", "Os", "Os", "Os", "Os", "Os", "Os", "Os", "Os"], "positions_angstrom": [[-1.404, -4.057, 5.5], [-2.811, -1.62, 5.5], [-4.218, 0.816, 5.5], [-5.625, -1.62, 5.5], [0.003, -1.62, 5.5], [0.003, -6.494, 5.5], [-4.218, -4.057, 5.5], [-1.406, -4.061, 7.548], [-2.813, -1.624, 7.548], [-4.22, 0.813, 7.548], [-5.627, -1.624, 7.548], [0.0, -1.624, 7.548], [0.0, -6.498, 7.548], [-4.22, -4.061, 7.548], [-2.813, -4.873, 8.507], [-4.22, -2.436, 8.507], [-5.627, 0.0, 8.507], [0.0, -4.873, 8.507], [-1.406, -2.436, 8.507], [-2.813, 0.0, 8.507], [-5.627, -4.873, 8.507], [-2.814, -3.249, 9.472], [-4.221, -0.812, 9.472], [-5.627, 1.624, 9.472], [0.0, -3.249, 9.472], [-1.407, -0.812, 9.472], [-1.407, -5.686, 9.472], [-5.627, -3.249, 9.472], [-2.815, -3.258, 11.461], [-4.229, -0.812, 11.461], [-5.63, 1.622, 11.474], [-0.019, -3.243, 11.464], [-1.404, -0.81, 11.461], [-1.407, -5.706, 11.464], [-5.615, -3.241, 11.464], [-2.818, -3.265, 13.456], [-4.236, -0.81, 13.456], [-5.632, 1.62, 13.49], [-0.043, -3.236, 13.463], [-1.401, -0.81, 13.456], [-1.407, -5.731, 13.463], [-5.598, -3.229, 13.463], [-1.425, -4.097, 14.408], [-2.819, -1.629, 14.397], [-4.223, 0.783, 14.431], [-5.654, -1.601, 14.408], [-0.028, -1.617, 14.431], [0.029, -6.497, 14.408], [-4.204, -4.051, 14.431], [-2.787, -4.978, 15.425], [-4.248, -2.316, 15.424], [-5.735, 0.019, 15.425], [-0.005, -4.877, 15.404], [-1.509, -2.522, 15.425], [-2.7, -0.047, 15.425], [-5.561, -4.8, 15.425], [-7.042, -2.44, 17.445], [-7.614, -5.15, 17.444], [-5.002, -4.28, 17.437], [-7.695, -7.903, 17.445], [-5.06, -7.07, 17.436], [-9.653, -3.29, 17.436], [-3.003, -8.894, 17.445], [-8.063, -3.7, 19.496], [-8.449, -6.505, 19.485], [-5.86, -5.486, 19.475], [-10.269, -1.946, 19.476], [-6.215, -8.24, 19.496], [-3.59, -7.208, 19.475], [-5.443, -2.698, 19.496], [-7.042, -2.443, 21.589], [-7.444, -5.228, 21.589], [-4.831, -4.183, 21.589], [-7.846, -8.012, 21.589], [-5.233, -6.968, 21.589], [-9.655, -3.487, 21.589], [-3.022, -8.709, 21.589], [-8.047, -3.719, 23.745], [-8.449, -6.504, 23.745], [-5.836, -5.46, 23.745], [-10.258, -1.979, 23.745], [-6.238, -8.244, 23.745], [-3.625, -7.2, 23.745], [-5.434, -2.675, 23.745]]}, "notes_on_the_results": {"known_limit": "The work to part is the strained film's, while the metal's surface energy is the unstrained one. The contact angle, the cap on the work of adhesion and any interface energy therefore mix the two, and may be biased where the strain changes the film's area by over 5%, as it does in this cell. The size of that bias wasn't calculated. There is no Hubbard U, and no spin unless the metal is a magnet, so the oxide's metal ions at the cut face may be poorly described. "}, "run_times": ["search of a film's placings with PET-MAD (84 atoms): 80 s on 16 vCPUs (AMD EPYC).", "r²SCAN+rVV10 relaxation of a slab, 5 runs (28 to 84 atoms): 70 to 408 s each on 16 vCPUs (AMD EPYC)."]}